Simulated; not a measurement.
{"formula": "LuGaSe2", "space_group": "R-3m", "property": "effective masses", "method": {"name": "r²SCAN+rVV10 without spin–orbit coupling or phonons, as the bare bands' conductivity masses, averaged over each edge's carriers at 300 K", "program": "The DFT code and BoltzTraP2 26.3.1", "known_error": "In our tests against HSE06 with spin–orbit coupling, r²SCAN's mean masses were 8% off for the electrons of 12 semiconductors and 13% off for the holes of nine, which were mostly too light."}, "notes": ["A carrier's mass is the harmonic mean over directions.", "The distance to the next band is the least at one k-point, among the states within 0.1 eV of the edge.", "Coordinates of k are in the reciprocal axes of the conventional cell."], "caution": "The crystal's structure or ground state is in some doubt; see the notes after the results.", "structure": {"cell": {"a": 4.003, "c": 21.603}, "sites": [["Lu", "3a", 0, 0, 0], ["Ga", "3b", 0, 0, 0.5], ["Se", "6c", 0, 0, 0.2597]], "relaxed_in": "r²SCAN+rVV10", "starting_structure": "a calculated one from the Alexandria database"}, "values": {"electron_mass_mₑ": 0.51, "electron_masses_by_direction_mₑ": {"in the ab plane": 0.38, "along c": 1.5}, "electron_density_of_states_mass_mₑ": 1.9, "effective_density_of_conduction_states_at_300_K_per_cm3": 6.6e+19, "conduction_bottom_at": "zone-boundary point k = (0, 0.5, 1)", "distance_to_the_next_conduction_band_eV": 0.49, "hole_mass_mₑ": 0.21, "hole_masses_by_direction_mₑ": {"in the ab plane": 0.26, "along c": 0.15}, "hole_density_of_states_mass_mₑ": 0.21, "effective_density_of_valence_states_at_300_K_per_cm3": 2.4e+18, "valence_top_at": "zone-boundary point k = (0, 0, 1.5)", "distance_to_the_next_valence_band_eV": 1.77}, "ground_state": {"method": "r²SCAN+rVV10", "program": "dft", "energy_above_hull_meV_per_atom": 134, "magnetic_order": "none"}, "notes_on_the_results": {"notes": ["The remaining notes are on the crystal's structure and ground state.", "At its size, the gap in r²SCAN+rVV10 is typically 20 to 40% too narrow, by our tests, and can be under half the real one."]}, "run_times": {"this_property": ["r²SCAN+rVV10 single point with band energies, 6 runs (4 atoms, 256 k-points): from 9 s (bands at 58 k-points) to 22 s (bands at 320 k-points) on 4 vCPUs (Intel Xeon), summing to 90 s.", "BoltzTraP2, band interpolation and Boltzmann transport (4 atoms, 2 bands, 687 irreducible k-points): 33 s on 4 vCPUs (Intel Xeon).", "Together these used 8.2 vCPU-minutes."]}}